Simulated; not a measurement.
{"formula": "Mg31NiO32", "space_group": "Pm-3m", "property": "electric field gradients and quadrupole couplings", "method": {"name": "r²SCAN+U (U = 2.4 eV on Ni)", "program": "dft", "known_error": "In our tests on 74 crystals, none a known magnet or with a U, 83 quadrupole couplings lay typically 10% from the measured ones, but small ones can be far off, and in four salts with nearly degenerate d orbitals Fe's Mössbauer splittings were mostly 1.6 to 3 times too large."}, "notes": ["The gradients are for atoms at rest. Vzz is the tensor's principal value of largest size. A coupling is the size of eQVzz/h, for the isotope's tabulated quadrupole moment Q (Stone, IAEA, INDC(NDS)-0833, 2021). A site's number counts its element's sites in the structure's order.", "The gradients are those of the magnetic state, whose order, uneven filling of the orbitals or slight distortion can give a site a gradient or an asymmetry that the structure's symmetry forbids. Where it makes a site's atoms differ, the largest is given. An NQR line leaves out the hyperfine field of that order, which would split it.", "The remaining notes are on the crystal's structure and ground state.", "In our tests on oxides of divalent Mn or Ni, the gap in r²SCAN with a U was mostly too narrow, by up to 1.8 eV.", "r²SCAN+U can choose the wrong magnetic order, or give one to a crystal that really has none."], "caution": "Some of these results are doubtful; see the notes after them.", "structure": {"cell": {"a": 8.407}, "sites": [["Mg", "1a", 0, 0, 0], ["Mg", "3c", 0, 0.5, 0.5], ["Mg", "3d", 0.5, 0, 0], ["Mg", "12i", 0, 0.2501, 0.2501], ["Mg", "12j", 0.5, 0.2505, 0.2505], ["Ni", "1b", 0.5, 0.5, 0.5], ["O", "6e", 0.25, 0, 0], ["O", "6f", 0.2488, 0.5, 0.5], ["O", "8g", 0.2502, 0.2502, 0.2502], ["O", "12h", 0.2502, 0.5, 0]], "relaxed_in": "r²SCAN+U (U = 2.4 eV on Ni)", "starting_structure": "a guess, made by putting other elements into another crystal's structure, and relaxing or resizing it with learned potentials"}, "values": {"sites": {"Mg1": {"Vzz_1e21_V_per_m2": 0.0}, "Mg2": {"Vzz_1e21_V_per_m2": 0.132, "asymmetry": 0.0, "Vzz_axis": "along ⟨100⟩ (towards a neighbouring O)", "isotope": "25Mg", "quadrupole_coupling_size_MHz": 0.633, "highest_NQR_line_MHz": 0.19}, "Mg3": {"Vzz_1e21_V_per_m2": -0.018, "asymmetry": 0.0, "Vzz_axis": "along ⟨100⟩ (towards a neighbouring O)", "isotope": "25Mg", "quadrupole_coupling_size_MHz": 0.085, "highest_NQR_line_MHz": 0.025}, "Mg4": {"Vzz_1e21_V_per_m2": 0.026, "asymmetry": 0.1, "Vzz_axis": "along ⟨100⟩ (towards a neighbouring O)", "isotope": "25Mg", "quadrupole_coupling_size_MHz": 0.125, "highest_NQR_line_MHz": 0.037}, "Mg5": {"Vzz_1e21_V_per_m2": 0.055, "asymmetry": 0.91, "Vzz_axis": "along ⟨110⟩", "isotope": "25Mg", "quadrupole_coupling_size_MHz": 0.263, "highest_NQR_line_MHz": 0.071}, "Ni": {"Vzz_1e21_V_per_m2": 0.0}, "O1": {"Vzz_1e21_V_per_m2": -0.019, "asymmetry": 0.0, "isotope": "17O", "quadrupole_coupling_size_MHz": 0.012, "highest_NQR_line_MHz": 0.004}, "O2": {"Vzz_1e21_V_per_m2": 2.46, "asymmetry": 0.0, "isotope": "17O", "quadrupole_coupling_size_MHz": 1.52, "highest_NQR_line_MHz": 0.457}, "O3": {"Vzz_1e21_V_per_m2": 0.053, "asymmetry": 0.0, "isotope": "17O", "quadrupole_coupling_size_MHz": 0.032, "highest_NQR_line_MHz": 0.01}, "O4": {"Vzz_1e21_V_per_m2": -0.033, "asymmetry": 0.12, "isotope": "17O", "quadrupole_coupling_size_MHz": 0.021, "highest_NQR_line_MHz": 0.006}}}, "ground_state": {"method": "r²SCAN+U", "program": "dft", "energy_above_hull_meV_per_atom": 1, "magnetic_order": "ferromagnetic", "kind_of_order_is_decided_in_this_method": false}, "notes_on_the_results": {"notes": ["Where the asymmetry is near 1, Vzz's sign and axis say little.", "The remaining notes are on the crystal's structure and ground state.", "The magnetic order is undecided, since the lowest states are too close to rank with confidence. The spins lie 8.4 Å or more apart and hardly couple, so they would be paramagnetic at all but the lowest temperatures."]}, "run_times": {"this_property": ["r²SCAN+U single point with electric field gradients (64 atoms, 128 k-points, spin-polarised): 58 s on 16 vCPUs (AMD EPYC)."]}}